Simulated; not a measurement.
{"material": "amorphous Si₀.₉Hf₀.₁O₂ on monolayer MoTe₂", "family": "amorphous insulators on monolayer channels", "design": {"channel": "MoTe2", "host": "Si", "guest": "Hf", "share": 0.1, "nitrogen": 0}, "what": "one cell of amorphous Si₀.₉Hf₀.₁O₂", "formula": "Hf4O76Si34", "method": "Quenched from the melt with the learned potential PET-MAD, which also gave the vibrations, and relaxed with its cell in r²SCAN (our DFT code). The gap with vibrations is from one snapshot, so its difference from the gap at rest is noisy. A gap is at Γ. It passes over one filled level for every 20 anions, and up to as many empty ones that are spread over fewer than ten atoms. The optical permittivity is from r²SCAN in VASP.", "check_against_measurements": {"summary": "This method failed its check, against 20 barriers for holes by photoemission on MoS₂ and WS₂ of one or more layers. A change of insulator was 1.31 eV off (root mean square), where 0.5 was allowed and predicting no change gives 1.28. The values were 1.0 eV off, and the worst, one each of TiO₂ and ZnO, 2.5 eV. Three changes of channel on silica were 0.95 eV off, against 0.57. Six conduction edges by internal photoemission were from 0.4 eV too low to 1.4 eV too high. These figures are from before hydrogen was tethered to the anions in the melt. The channel's gap, which the barrier for electrons subtracts, is unchecked, as are the density, the permittivity and the bonds.", "properties": {}}, "caveats": ["By our own rule, a cell is partly crystallised if its cations' strongest Bragg peak is over half a perfect crystal's. Glassy ones have 0.15 to 0.4 of it, and some lie between.", "The hybrid's gaps of these glasses can miss those of real films by about 2 eV either way. Silica's is 9.9 eV against a measured 8.9 (Afanas'ev and Stesmans, 2000)."], "quench_ps": 13.8, "partly_crystallised": false, "density_g_cm3": 2.976, "optical_permittivity_zz": 2.368, "gap_ev": {"r2scan": 5.669, "hse06": 6.816, "dielectric_dependent_pbe0": 9.353, "dielectric_dependent_pbe0_with_vibrations": 9.109}, "cations": {"Hf": {"anions_around": 5.75, "median_bond_angstrom": 2.044}, "Si": {"anions_around": 4.0, "median_bond_angstrom": 1.623}}, "largest_force_left_ev_angstrom": 0.038, "structure_from_learned_potential": {"lattice_angstrom": [[11.798, 0.0, 0.0], [0.0, 11.798, 0.0], [0.0, 0.0, 11.798]], "sites_fractional": [["O", 0.7986, 0.6619, 0.4208], ["O", 0.8845, 0.2769, 0.4479], ["O", 0.9852, 0.6221, 0.9597], ["Si", 0.5331, 0.7965, 0.3545], ["Si", 0.1199, 0.1025, 0.8055], ["O", 0.1554, 0.5998, 0.5787], ["O", 0.7992, 0.1779, 0.2714], ["Si", 0.1496, 0.8619, 0.2198], ["Si", 0.9268, 0.9659, 0.5191], ["O", 0.4121, 0.3362, 0.1346], ["Si", 0.0012, 0.5142, 0.8743], ["O", 0.1697, 0.1031, 0.4626], ["O", 0.8586, 0.7726, 0.0729], ["Si", 0.169, 0.1825, 0.5772], ["Si", 0.4652, 0.8309, 0.9273], ["Si", 0.6694, 0.4797, 0.1582], ["Si", 0.6603, 0.7206, 0.8343], ["O", 0.0549, 0.9193, 0.5125], ["Si", 0.123, 0.6397, 0.7044], ["O", 0.5403, 0.2341, 0.6108], ["O", 0.2698, 0.2748, 0.5728], ["O", 0.4238, 0.8464, 0.4172], ["Si", 0.5362, 0.4927, 0.7867], ["Si", 0.2698, 0.0861, 0.1684], ["O", 0.0142, 0.8685, 0.2051], ["O", 0.4082, 0.8663, 0.0477], ["O", 0.1085, 0.4294, 0.8934], ["Hf", 0.4541, 0.5179, 0.3354], ["O", 0.8955, 0.0535, 0.418], ["Si", 0.9349, 0.1646, 0.6745], ["O", 0.5582, 0.0135, 0.07], ["O", 0.2176, 0.2019, 0.2307], ["O", 0.6822, 0.1788, 0.0899], ["O", 0.4412, 0.4718, 0.6867], ["O", 0.1273, 0.9738, 0.8495], ["Si", 0.9768, 0.3651, 0.3948], ["Si", 0.5843, 0.1175, 0.5508], ["O", 0.1833, 0.7277, 0.1904], ["O", 0.7551, 0.278, 0.9052], ["O", 0.8441, 0.858, 0.5125], ["O", 0.959, 0.8326, 0.8845], ["O", 0.679, 0.3584, 0.222], ["O", 0.6935, 0.1413, 0.4694], ["Si", 0.8041, 0.378, 0.9778], ["O", 0.0321, 0.303, 0.2854], ["O", 0.4819, 0.4971, 0.9145], ["O", 0.664, 0.83, 0.7482], ["O", 0.1918, 0.898, 0.3459], ["O", 0.19, 0.9747, 0.1468], ["O", 0.3793, 0.7435, 0.8677], ["Si", 0.601, 0.1216, 0.9976], ["Si", 0.1743, 0.9645, 0.4646], ["O", 0.3867, 0.0263, 0.2181], ["O", 0.4912, 0.9357, 0.8405], ["O", 0.5835, 0.7605, 0.9428], ["O", 0.8911, 0.4391, 0.8939], ["O", 0.188, 0.1004, 0.6866], ["O", 0.3116, 0.1384, 0.0481], ["O", 0.1067, 0.2924, 0.0669], ["Hf", 0.6767, 0.2296, 0.7699], ["Si", 0.9069, 0.7858, 0.1995], ["O", 0.7103, 0.4699, 0.0273], ["Hf", 0.4174, 0.3604, 0.5663], ["O", 0.4986, 0.2128, 0.9659], ["O", 0.0374, 0.2245, 0.5994], ["O", 0.1701, 0.776, 0.9309], ["O", 0.8999, 0.4716, 0.3576], ["O", 0.6047, 0.6124, 0.7709], ["O", 0.2813, 0.9374, 0.5459], ["O", 0.1761, 0.2033, 0.8779], ["O", 0.7428, 0.5704, 0.2282], ["O", 0.5247, 0.6604, 0.365], ["Si", 0.2014, 0.5931, 0.2324], ["Si", 0.7565, 0.2562, 0.1705], ["Si", 0.8155, 0.1642, 0.4055], ["Si", 0.5687, 0.9264, 0.7255], ["O", 0.8163, 0.2298, 0.6782], ["O", 0.5091, 0.396, 0.4311], ["Si", 0.4711, 0.9419, 0.1458], ["Si", 0.1772, 0.5196, 0.4698], ["O", 0.3117, 0.4814, 0.4582], ["Si", 0.3858, 0.2515, 0.0309], ["O", 0.4797, 0.8799, 0.6314], ["Si", 0.8468, 0.5874, 0.3156], ["O", 0.8119, 0.8365, 0.2845], ["O", 0.1665, 0.4561, 0.1962], ["O", 0.3375, 0.5709, 0.22], ["Si", 0.4154, 0.9308, 0.5231], ["O", 0.9891, 0.1445, 0.7991], ["O", 0.2267, 0.61, 0.7891], ["Si", 0.0889, 0.843, 0.8428], ["O", 0.8541, 0.3205, 0.0952], ["O", 0.6182, 0.3858, 0.7724], ["O", 0.1561, 0.601, 0.3613], ["O", 0.6446, 0.8332, 0.4252], ["O", 0.5372, 0.5191, 0.1704], ["O", 0.7863, 0.6907, 0.8777], ["O", 0.0837, 0.4162, 0.468], ["Si", 0.8966, 0.7289, 0.9489], ["O", 0.9417, 0.6608, 0.2477], ["O", 0.0136, 0.5662, 0.7474], ["O", 0.651, 0.0942, 0.8753], ["Si", 0.1362, 0.316, 0.1984], ["Si", 0.2637, 0.6795, 0.902], ["Hf", 0.3995, 0.4915, 0.0558], ["O", 0.3046, 0.348, 0.962], ["O", 0.0992, 0.776, 0.7203], ["O", 0.2764, 0.5946, 0.0073], ["Si", 0.7755, 0.7976, 0.412], ["O", 0.9093, 0.0349, 0.6342], ["O", 0.6226, 0.0425, 0.6647], ["O", 0.4793, 0.0511, 0.4915], ["O", 0.5341, 0.8526, 0.2292], ["Si", 0.1668, 0.3193, 0.9471]]}, "structure_after_r2scan": {"lattice_angstrom": [[12.017, 0.116, 0.306], [0.116, 11.061, -0.235], [0.306, -0.235, 12.125]], "sites_fractional": [["O", 0.8228, 0.6642, 0.4128], ["O", 0.8759, 0.3009, 0.4602], ["O", 0.9673, 0.6261, 0.9528], ["Si", 0.5322, 0.7598, 0.3545], ["Si", 0.13, 0.112, 0.8017], ["O", 0.1672, 0.5861, 0.5799], ["O", 0.7792, 0.2045, 0.2954], ["Si", 0.1413, 0.8675, 0.2125], ["Si", 0.9229, 0.9734, 0.5193], ["O", 0.4243, 0.3505, 0.1516], ["Si", 0.013, 0.5045, 0.8847], ["O", 0.1626, 0.1155, 0.4652], ["O", 0.8497, 0.7961, 0.0694], ["Si", 0.1607, 0.2003, 0.579], ["Si", 0.459, 0.8346, 0.9267], ["Si", 0.673, 0.5077, 0.1454], ["Si", 0.6589, 0.7191, 0.8238], ["O", 0.0483, 0.9177, 0.499], ["Si", 0.1331, 0.6222, 0.7063], ["O", 0.4877, 0.2304, 0.5935], ["O", 0.2485, 0.3063, 0.5752], ["O", 0.4277, 0.8053, 0.4346], ["Si", 0.5386, 0.4817, 0.7712], ["Si", 0.2792, 0.0789, 0.1733], ["O", 0.0098, 0.8855, 0.1957], ["O", 0.4091, 0.8535, 0.0535], ["O", 0.1277, 0.4432, 0.9262], ["Hf", 0.4489, 0.4708, 0.3006], ["O", 0.8906, 0.0711, 0.4293], ["Si", 0.9411, 0.1732, 0.6878], ["O", 0.5646, 0.9926, 0.0855], ["O", 0.2293, 0.2032, 0.2387], ["O", 0.6991, 0.1537, 0.1092], ["O", 0.454, 0.4839, 0.6707], ["O", 0.1375, 0.9755, 0.8391], ["Si", 0.9713, 0.3675, 0.3858], ["Si", 0.5681, 0.1201, 0.5544], ["O", 0.1727, 0.7251, 0.183], ["O", 0.7383, 0.2912, 0.9261], ["O", 0.8274, 0.8733, 0.5104], ["O", 0.9573, 0.8498, 0.8857], ["O", 0.6619, 0.3747, 0.201], ["O", 0.687, 0.1564, 0.4934], ["Si", 0.8186, 0.3771, 0.9897], ["O", 0.0305, 0.2792, 0.2884], ["O", 0.4806, 0.4972, 0.8961], ["O", 0.6431, 0.8278, 0.7369], ["O", 0.1842, 0.9086, 0.333], ["O", 0.1952, 0.9736, 0.1378], ["O", 0.3713, 0.759, 0.858], ["Si", 0.6179, 0.1026, 0.0184], ["Si", 0.1688, 0.968, 0.4567], ["O", 0.3856, 0.0129, 0.2272], ["O", 0.4836, 0.9513, 0.8507], ["O", 0.573, 0.7536, 0.9295], ["O", 0.9211, 0.4041, 0.9054], ["O", 0.189, 0.113, 0.6796], ["O", 0.3326, 0.1318, 0.06], ["O", 0.1203, 0.278, 0.0762], ["Hf", 0.6864, 0.2098, 0.7958], ["Si", 0.9021, 0.8022, 0.1898], ["O", 0.7475, 0.5002, 0.0303], ["Hf", 0.4023, 0.3734, 0.552], ["O", 0.5222, 0.2089, 0.9939], ["O", 0.0306, 0.2424, 0.6082], ["O", 0.1584, 0.7707, 0.9257], ["O", 0.9014, 0.4624, 0.318], ["O", 0.6284, 0.5917, 0.7643], ["O", 0.2766, 0.9365, 0.5266], ["O", 0.1936, 0.2076, 0.8782], ["O", 0.736, 0.5917, 0.2324], ["O", 0.5252, 0.6151, 0.3488], ["Si", 0.2022, 0.5959, 0.2376], ["Si", 0.751, 0.2602, 0.1805], ["Si", 0.8037, 0.1838, 0.4225], ["Si", 0.5465, 0.9309, 0.7283], ["O", 0.8208, 0.2361, 0.7044], ["O", 0.4952, 0.3658, 0.4122], ["Si", 0.4725, 0.92, 0.1553], ["Si", 0.1767, 0.5215, 0.4582], ["O", 0.3054, 0.4713, 0.4283], ["Si", 0.4043, 0.2513, 0.0521], ["O", 0.4523, 0.8877, 0.6449], ["Si", 0.8508, 0.5915, 0.2966], ["O", 0.8129, 0.8525, 0.2868], ["O", 0.1585, 0.4545, 0.2103], ["O", 0.3349, 0.5718, 0.2119], ["Si", 0.4104, 0.916, 0.5233], ["O", 0.0008, 0.1573, 0.8037], ["O", 0.2383, 0.6014, 0.7824], ["Si", 0.0856, 0.8434, 0.8405], ["O", 0.8534, 0.315, 0.1045], ["O", 0.5981, 0.3497, 0.7624], ["O", 0.1601, 0.6218, 0.3659], ["O", 0.6415, 0.8062, 0.4159], ["O", 0.5452, 0.5485, 0.1331], ["O", 0.7824, 0.7149, 0.8699], ["O", 0.0726, 0.4282, 0.451], ["Si", 0.886, 0.7454, 0.9448], ["O", 0.9391, 0.6654, 0.221], ["O", 0.0348, 0.5364, 0.756], ["O", 0.6723, 0.068, 0.8981], ["Si", 0.1357, 0.3072, 0.2065], ["Si", 0.2642, 0.6819, 0.8927], ["Hf", 0.4104, 0.5098, 0.0427], ["O", 0.3202, 0.3464, 0.9856], ["O", 0.0957, 0.7651, 0.7225], ["O", 0.2867, 0.6073, 0.9997], ["Si", 0.7749, 0.8018, 0.4077], ["O", 0.9181, 0.0362, 0.6411], ["O", 0.6003, 0.0575, 0.6765], ["O", 0.4942, 0.0246, 0.4851], ["O", 0.5243, 0.8239, 0.2359], ["Si", 0.1845, 0.3202, 0.9646]]}, "run_times": ["r²SCAN and HSE06 on the channel in our DFT code, 2 runs (3 to 12 atoms): 17 to 235 s each on 16 vCPUs (AMD EPYC, Intel Xeon).", "melt, quench and vibrations of the glass with PET-MAD, 6 runs (114 atoms): 2,569 to 2,647 s each on 4 vCPUs (AMD EPYC).", "r²SCAN relaxation of the glass in our DFT code, 6 runs (114 atoms): 123 to 323 s each on 16 vCPUs (AMD EPYC, Intel Xeon).", "levels of the glass in our DFT code, once with HSE06 and twice with dielectric-dependent PBE0, 6 runs (114 atoms): 223 to 369 s each on 16 vCPUs (AMD EPYC, Intel Xeon).", "melt and quench of the film with PET-MAD, 16 runs (168 atoms): 1,228 to 3,355 s each on 4 vCPUs (AMD EPYC, Intel Xeon).", "relaxation of the sheet on the film with PET-MAD and D3, 16 runs (204 atoms): 530 to 1,029 s each on 4 vCPUs (AMD EPYC, Intel Xeon).", "r²SCAN+rVV10 relaxation of the stack in our DFT code, 16 runs (204 atoms): 97 to 325 s each on 16 vCPUs (AMD EPYC, Intel Xeon)."]}